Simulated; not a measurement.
{"formula": "Mg2TiO4", "space_group": "Fd-3m", "property": "point defect", "of": {"defect": "Pr on Mg's site"}, "method": {"name": "HSE06 supercell at one k-point, with the atoms held where r²SCAN left them after a search in PBEsol, and corrected for its size, with the 4f electrons of Pr held in the core, as many as Pr³⁺ has", "program": "VASP 6.6.1, with our DFT code for the band gap and the permittivities, and pydefect 0.10.1 for the correction", "known_error": "This sort of defect wasn't checked systematically, but donors' levels deeper than 0.1 eV were 0.3 eV from measured ones on average, and anion vacancies' 0.5 eV; any level at which the 4f shell of Pr gains or loses an electron is missing, and so is any charge that needs one."}, "notes": ["The remaining notes are on the crystal's structure and ground state.", "In a wide-gap oxide of Ti, V, Nb, Ta, Mo or W, the gap in r²SCAN is typically 0 to 15% below the measured edge of absorption, by our tests."], "caution": "Some of these results are doubtful; see the notes after them.", "structure": {"origin_choice": 2, "cell": {"a": 8.378}, "sites": [["Mg", "16c", 0, 0, 0], ["Ti", "8b", 0.375, 0.375, 0.375], ["O", "32e", 0.2482, 0.2482, 0.2482]], "relaxed_in": "r²SCAN", "starting_structure": "a calculated one from the Open Quantum Materials Database"}, "values": {"stable_charges": null, "transition_levels": null}, "ground_state": {"method": "r²SCAN", "program": "our DFT code", "energy_above_hull_meV_per_atom": 0, "magnetic_order": "none"}, "notes_on_the_results": {"notes": ["Charges from +1 to −3 were calculated, in a supercell of 84 atoms whose images lie 10.3 Å apart. There, at one mean-value k-point, away from Γ, VASP relaxed 20 defect structures with PBEsol, and then, with r²SCAN, the best at each charge that the defect held. A relaxation stops, often at its first step in the second functional, once it is predicted to gain under 4 meV more in the first or 8 meV in the second, and that gain is counted. One that runs out of steps may have up to 50 meV left. The size correction (after Kumagai and Oba) uses a static permittivity of 9.6.", "VASP then ran HSE06 on four of the defect's structures and on the perfect cell, with the atoms held. Those are the states that were stable in r²SCAN or might become so, and the hybrid hasn't tested any other charge. The valence-band top is the perfect cell's highest level, moved by r²SCAN's step from its k-point to the true top, and the gap of 6.3 eV is HSE06's by our DFT code.", "Its levels in HSE06 aren't settled, since not every run finished soundly.", "Counting from the valence-band top, the study from r²SCAN's energies, in the same gap, has (+1/0) at 5.21 eV; (0/−1) at 5.71 eV; (−1/−2) at 5.76 eV. Not all of that study's levels are settled.", "These further numbers aren't settled. By HSE06's own states, at +1, 0 and −1, (+1/0) lies 1.02 eV below the conduction-band bottom, and (0/−1) lies 0.30 eV below the conduction-band bottom."]}, "run_times": {"this_property": ["Our DFT code, r²SCAN single point (14 atoms, 4×4×4 k-mesh): 5 s on 4 vCPUs (AMD EPYC).", "Our DFT code, HSE06 single point with band energies (14 atoms, 4×4×4 k-mesh, bands at 1 k-point): 31 s on 16 vCPUs (AMD EPYC).", "Our DFT code, r²SCAN single point with band energies (14 atoms, 5×5×5 k-mesh, bands at 4 k-points): 9 s on 4 vCPUs (AMD EPYC).", "Our DFT code, r²SCAN DFPT Γ-point phonons, permittivity and Born charges with their ground state (14 atoms, 4×4×4 k-mesh, further k-points of its own for the field's response): 22 s on 16 vCPUs (AMD EPYC).", "pydefect, finite-size charge corrections, 24 runs: 2 to 4 s each on 4 vCPUs (AMD EPYC), summing to 59 s.", "Its runs, timed or not, include those on the perfect crystal, and the semilocal search for the defect's structures."]}}